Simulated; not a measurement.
{"formula": "Cu2(OH)3Cl", "space_group": "P2_1/c", "property": "band gap", "method": {"name": "HSE06, without phonons or spin–orbit coupling", "program": "dft", "known_error": "In our tests on nine magnetic oxides of copper, HSE06's gap was always wider than the measured one, by 1.4 eV on average."}, "notes": ["HSE06's band edges were sought on its k-mesh, at points where the ground state's bands lie at or near their edges, and where its own levels pointed to a narrower gap. So a place that symmetry doesn't fix is usually taken from those bands, and is only rough.", "Excitations within a partly filled d shell can absorb light far below this gap.", "Coordinates of k are in the reciprocal axes of the conventional cell.", "The remaining notes are on the crystal's structure and ground state.", "r²SCAN can choose the wrong magnetic order, or give one to a crystal that really has none."], "values": {"band_gap_eV": 3.84, "gap_type": "indirect", "valence_top_at": "zone-boundary point k = (0, 0.5, 0.5)", "conduction_bottom_at": "zone-boundary point k = (0.5, 0.5, −0.5)", "least_direct_gap_eV": 3.87, "least_direct_gap_at": "near k = (0.02, 0.5, −0.21)", "sizes_of_the_largest_moments_within_atomic_spheres_μB": {"Cu": 0.77}}, "structure": {"cell": {"a": 6.155, "b": 6.86, "c": 10.025, "beta": 116.94}, "sites": [["Cu", "2a", 0, 0, 0], ["Cu", "2b", 0.5, 0, 0], ["Cu", "4e", 0.0095, 0.2315, 0.2523], ["O", "4e", 0.1414, 0.5222, 0.7239], ["O", "4e", 0.2175, 0.6743, 0.46], ["O", "4e", 0.2658, 0.2104, 0.9478], ["H", "4e", 0.2665, 0.7124, 0.0272], ["H", "4e", 0.3046, 0.185, 0.5207], ["H", "4e", 0.3199, 0.5232, 0.7695], ["Cl", "4e", 0.3115, 0.5083, 0.1877]], "relaxed_in": "r²SCAN", "starting_structure": "a measured one from the Crystallography Open Database"}, "ground_state": {"method": "r²SCAN", "program": "dft", "energy_above_hull_meV_per_atom": 0, "band_gap_eV": 1.2, "magnetic_order": "antiferromagnetic"}, "run_times": {"this_property": ["HSE06 single point with band energies (36 atoms, 24 k-points, bands at 7 k-points, spin-polarised): 70 s on 16 vCPUs (AMD EPYC)."]}}